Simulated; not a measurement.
{"formula": "Sc3ZnO", "space_group": "P6_3/m", "property": "relaxed structure and formation energy", "method": {"name": "r²SCAN", "program": "dft", "known_error": "On compounds other than oxides and halides in our tests, it missed measured formation enthalpies by 0.06 eV per atom and volumes by 1.6% on average. Its competing phases and elements may have used any of our builds. Put on one zero, their energies agreed within 0.13 meV per atom in nine of ten, but about one magnetic run in fifty ended in another state."}, "notes": ["The hull is built from a list of measured and predicted phases of these elements, in the same method. Most of those were relaxed by a learned potential and then loosely by DFT, which in a few left the potential's cell as it was.", "In our tests the cohesive energies of 22 transition metals missed by 0.4 eV per atom on average, and a compound carries its elements' errors in proportion.", "The states at the Fermi level are averaged over about 0.1 eV.", "The formation energy is relative to hcp Sc (ferromagnetic in r²SCAN, unlike the real metal; the moments lower that metal by about 40 meV per Sc atom), hcp Zn and O₂ molecules.", "r²SCAN can give a metal moments that are too large, or that the real one lacks, and can choose the wrong order."], "caution": "Some of these results are doubtful; see the notes after them.", "structure": {"cell": {"a": 6.107, "c": 5.167}, "sites": [["Sc", "6h", 0.3364, 0.1336, 0.25], ["Zn", "2c", "1/3", "2/3", 0.25], ["O", "2b", 0, 0, 0]], "relaxed_in": "r²SCAN", "before_relaxation": {"source": "a calculated one from the Alexandria database", "space_group": "P6_3/m", "cell": {"a": 6.159, "c": 5.186}, "sites": [["Sc", "6h", 0.3362, 0.1399, 0.25], ["Zn", "2c", "1/3", "2/3", 0.25], ["O", "2b", 0, 0, 0]]}}, "values": {"formation_energy_eV_per_atom": -1.454, "energy_above_hull_meV_per_atom": 62, "cohesive_energy_eV_per_atom": 4.73, "band_gap_eV": 0.0, "states_at_fermi_level_per_eV_per_atom": 0.29, "unenhanced_sommerfeld_coefficient_mJ_per_K2_per_mol_of_atoms": 0.68, "density_g_per_cm3": 4.3, "volume_Å3_per_atom": 16.69, "magnetic_order": "ferromagnetic", "kind_of_order_is_decided_in_this_method": false, "net_moment_μB_per_formula_unit": 1.01, "dimensions_of_bonding": 3, "is_polar": false, "nearest_neighbours_Å": {"Sc–O": 2.21, "Sc–Zn": 2.84}, "neighbours": {"Sc": "2 O at 2.21 Å (72° apart), 4 Zn (1 at 2.84, 2 at 3.13 and 1 at 3.27 Å) and 8 Sc (2 at 3.05, 2 at 3.10 and 4 at 3.14 Å)", "Zn": "12 Sc (3 at 2.84, 6 at 3.13 and 3 at 3.27 Å) [anticuboctahedron]", "O": "6 Sc at 2.21 Å [OSc₆ octahedron]"}, "lowest_mixture_of_other_formulas": [{"formula": "Sc2Zn", "space_group": "Pnma", "share_of_atoms": 0.6, "formation_energy_eV_per_atom": -0.295, "structure_is_from": "OQMD"}, {"formula": "Sc2O3", "space_group": "Ia-3", "share_of_atoms": 0.333, "formation_energy_eV_per_atom": -3.857, "structure_is_from": "the Materials Project"}, {"formula": "Sc", "share_of_atoms": 0.067}], "energy_above_that_mixture_meV_per_atom": 9}, "notes_on_the_results": {"notes": ["DFT reaches this structure both by itself and after a learned potential has taken the relaxation's first steps. No distortion of lower symmetry was looked for, except any that an order of spins or orbitals brings, so the crystal may be unstable against one.", "The crystal lies 62 meV per atom above another structure of this formula, one from OQMD in space group Pm-3m. That structure has a formation energy of −1.517 eV per atom and 16.4 Å³ per atom, and is listed with 5 atoms in its primitive cell. On its own mesh of k-points, that structure's gap is zero in r²SCAN.", "The magnetic order is undecided, since a rougher run with opposed spins, which are slight within the atomic spheres, ended near or below parallel spins and wasn't followed up.", "It has no gap, as the valence and conduction bands overlap, by at least 0.45 eV."]}, "run_times": {"relaxation_and_ground_state": ["The learned potential PET-MAD, first guess at the structure, which DFT may not use (10 atoms): 11 s on 4 vCPUs (AMD EPYC).", "r²SCAN single point, 6 runs (10 atoms): from 8 s (392 k-points, light settings) to 24 s (392 k-points, spin-polarised, light settings) on 4 vCPUs (AMD EPYC), summing to 81 s.", "r²SCAN single point, 11 runs (spin-polarised): from 11 s (10 atoms, 392 k-points, light settings) to 38 s (20 atoms, 320 k-points) on 16 vCPUs (AMD EPYC), summing to 3.4 min.", "r²SCAN relaxation, 3 runs (spin-polarised): from 8 s (10 atoms, 150 k-points, 5 steps) to 64 s (20 atoms, 320 k-points, 5 steps) on 16 vCPUs (AMD EPYC), summing to 88 s.", "r²SCAN single point with band energies, 4 runs (10 atoms, 640 k-points, spin-polarised): from 12 s (bands at 6 k-points) to 28 s (bands at 568 k-points) on 16 vCPUs (AMD EPYC), summing to 70 s.", "Together these used 1.7 vCPU-hours."]}}